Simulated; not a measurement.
{"formula": "KAcZnS3", "space_group": "P2_1/m", "property": "band gap", "method": {"name": "HSE06, without phonons or spin–orbit coupling, but for the values that name the coupling", "program": "dft", "known_error": "In our tests on 150 semiconductors to which it gave 1 to 4 eV, HSE06 missed the measured gap by 0.3 eV on average, and was up to about 1 eV too narrow in ionic ones."}, "notes": ["The change that spin–orbit coupling makes to the gap is from HSE06 made self-consistent with it.", "Coordinates of k are in the reciprocal axes of the conventional cell."], "structure": {"cell": {"a": 9.03, "b": 4.223, "c": 9.272, "beta": 99.85}, "sites": [["K", "2e", 0.1715, 0.25, 0.2104], ["Zn", "2e", 0.0792, 0.25, 0.6024], ["Ac", "2e", 0.656, 0.25, 0.1663], ["S", "2e", 0.1139, 0.25, 0.8505], ["S", "2e", 0.5723, 0.25, 0.8446], ["S", "2e", 0.8257, 0.25, 0.4872]], "relaxed_in": "r²SCAN+rVV10", "starting_structure": "a calculated one from the Alexandria database"}, "values": {"band_gap_eV": 3.6, "gap_type": "indirect, but nearly direct", "valence_top_at": "zone-boundary point k = (0, 0, 0.5)", "conduction_bottom_at": "Γ", "least_direct_gap_eV": 3.62, "least_direct_gap_at": "Γ", "band_gap_with_spin_orbit_eV": 3.58, "gap_type_with_spin_orbit": "direct, or nearly so", "least_direct_gap_with_spin_orbit_eV": 3.58}, "ground_state": {"method": "r²SCAN+rVV10", "program": "dft", "energy_above_hull_meV_per_atom": 88, "band_gap_eV": 2.95, "band_gap_with_spin_orbit_eV": 2.93, "magnetic_order": "none"}, "run_times": {"this_property": ["HSE06 single point with band energies (12 atoms, 36 k-points, bands at 5 k-points): 36 s on 32 vCPUs (Intel Xeon).", "HSE06 single point with band energies (12 atoms, 12 k-points, bands at 1 k-point): 32 s on 16 vCPUs (Intel Xeon).", "HSE06+SOC single point with band energies (12 atoms, 12 k-points, bands at 1 k-point): 5.2 min on 32 vCPUs (Intel Xeon).", "Together these used 3.2 vCPU-hours."]}}